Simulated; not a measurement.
{"formula": "CaFeRhAs2", "space_group": "I-4m2", "property": "relaxed structure and formation energy", "method": {"name": "r²SCAN", "program": "dft", "known_error": "On magnetic metals in our tests, it missed measured formation enthalpies by 0.08 eV per atom and volumes by 2% on average. Its competing phases and elements may have used any of our builds. Put on one zero, their energies agreed within 0.13 meV per atom in nine of ten, but about one magnetic run in fifty ended in another state."}, "notes": ["A learned potential took the relaxation's first steps, and DFT finished it. No distortion of lower symmetry was looked for, except any that an order of spins or orbitals brings, so the crystal may be unstable against one.", "The hull is built from a list of measured and predicted phases of these elements, in the same method. Most of those were relaxed by a learned potential and then loosely by DFT, which in a few left the potential's cell as it was.", "In our tests the cohesive energies of 22 transition metals missed by 0.4 eV per atom on average, and a compound carries its elements' errors in proportion.", "The states at the Fermi level are averaged over about 0.1 eV.", "Our list of phases has no other structure of this formula, so none was compared.", "r²SCAN puts the magnetic metals Cr, Fe and Co too low in energy beside many of their compounds, so one that has been made can seem unstable, most of all where that element is among its competing phases. In our tests, the formation energies of CoSb, Co₂P, Zr₂Co, HfCo₂, FeGe, FeSi and Cr₃Si lay about 0.1 to 0.2 eV per atom above measured ones, but those of Pt's alloys with Cr or Fe (CrPt₃, FePt, FePt₃ and Fe₃Pt) lay about as far below.", "r²SCAN can give a metal moments that are too large, or that the real one lacks, and can choose the wrong order."], "caution": "Some of these results are doubtful; see the notes after them.", "structure": {"cell": {"a": 4.137, "c": 10.545}, "sites": [["Ca", "2a", 0, 0, 0], ["Fe", "2c", 0, 0.5, 0.25], ["Rh", "2d", 0, 0.5, 0.75], ["As", "4e", 0, 0, 0.3686]], "relaxed_in": "r²SCAN", "before_relaxation": {"source": "a calculated one, made by putting other elements into a structure from the Materials Project or the Crystallography Open Database and relaxing it with the learned potential PET-OMat", "space_group": "I-4m2", "cell": {"a": 4.054, "c": 10.811}, "sites": [["Ca", "2a", 0, 0, 0], ["Fe", "2c", 0, 0.5, 0.25], ["Rh", "2d", 0, 0.5, 0.75], ["As", "4e", 0, 0, 0.3689]]}}, "values": {"formation_energy_eV_per_atom": -0.682, "energy_above_hull_meV_per_atom": 69, "cohesive_energy_eV_per_atom": 4.27, "band_gap_eV": 0.0, "states_at_fermi_level_per_eV_per_atom": 0.69, "unenhanced_sommerfeld_coefficient_mJ_per_K2_per_mol_of_atoms": 1.64, "density_g_per_cm3": 6.42, "volume_Å3_per_atom": 18.04, "magnetic_order": "antiferromagnetic", "kind_of_order_is_decided_in_this_method": true, "net_moment_μB_per_formula_unit": 0.0, "dimensions_of_bonding": 3, "is_polar": false, "nearest_neighbours_Å": {"Fe–As": 2.42, "Rh–As": 2.42, "Ca–As": 3.24}, "neighbours": {"Ca": "8 As at 3.24 Å [distorted CaAs₈ cube]", "Fe": "4 As at 2.42 Å and 4 Rh at 2.92 Å [FeAs₄ tetrahedron, angles 106 to 118°]", "Rh": "4 As at 2.42 Å and 4 Fe at 2.92 Å [RhAs₄ tetrahedron, angles 106 to 118°]", "As": "2 Fe at 2.42 Å, 2 Rh at 2.42 Å, 1 As at 2.77 Å and 4 Ca at 3.24 Å"}, "shortest_distances_of_other_pairs_Å": {"Ca–Fe": 3.35, "Ca–Rh": 3.35}, "lowest_mixture_of_other_formulas": [{"formula": "CaAs", "space_group": "P-62m", "share_of_atoms": 0.379, "formation_energy_eV_per_atom": -1.288, "structure_is_from": "the Materials Project"}, {"formula": "RhAs2", "space_group": "P2_1/c", "share_of_atoms": 0.277, "formation_energy_eV_per_atom": -0.568, "structure_is_from": "the Materials Project"}, {"formula": "Fe3Rh", "space_group": "P4/mmm", "share_of_atoms": 0.267, "formation_energy_eV_per_atom": -0.165, "structure_is_from": "Alexandria"}, {"formula": "Ca5Rh19As12", "space_group": "P-62m", "share_of_atoms": 0.077, "formation_energy_eV_per_atom": -0.804, "structure_is_by_analogy": true}], "energy_above_that_mixture_meV_per_atom": 69}, "notes_on_the_results": {"notes": ["Through its 8 As, Ca shares faces with 4 Ca, edges with 4 Ca, 4 Fe and 4 Rh, and corners with 8 Fe and 8 Rh. Through its 4 As, Fe shares edges with 4 Ca and 4 Rh, and corners with 8 Ca and 4 Fe (Fe–As–Fe 118°). Through its 4 As, Rh shares edges with 4 Ca and 4 Fe, and corners with 8 Ca and 4 Rh (Rh–As–Rh 118°).", "The formation energy is relative to fcc Ca, ferromagnetic bcc Fe, fcc Rh and black As (not its usual form).", "In its magnetic order, a distortion strains the crystal by up to 0.2%, which is averaged out in the structure that is given."]}, "run_times": {"relaxation_and_ground_state": ["r²SCAN single point, 10 runs: from 5 s (5 atoms, 512 k-points, light settings) to 93 s (10 atoms, 560 k-points, spin-polarised) on 4 vCPUs, summing to 5.8 min.", "r²SCAN relaxation, 2 runs (spin-polarised, 6 steps): 21 s (5 atoms, 512 k-points) and 95 s (10 atoms, 240 k-points) on 4 vCPUs.", "r²SCAN single point with band energies (10 atoms, 560 k-points, bands at 207 k-points, spin-polarised): 4.0 min on 4 vCPUs (Intel Xeon Platinum 8259CL).", "Together these used 47 vCPU-minutes."]}}